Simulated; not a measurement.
{"formula": "K2Rh2NpS6", "space_group": "C2/m", "property": "relaxed structure and formation energy", "method": {"name": "r²SCAN", "program": "dft", "known_error": "On compounds of Pa to Cm in our tests, with or without rVV10, it missed over 50 measured formation enthalpies by 0.07 to 0.08 eV per atom and 147 volumes by 2.2% on average."}, "notes": ["A learned potential took the relaxation's first steps, and DFT finished it. No distortion of lower symmetry was looked for, except any that an order of spins or orbitals brings, so the crystal may be unstable against one.", "In our tests the cohesive energies of 22 transition metals missed by 0.4 eV per atom on average, and a compound carries its elements' errors in proportion.", "In our tests the cohesive energies of Th to Cm missed by up to 1 eV per atom.", "A label such as S1 counts that element's sites, in the structure's order.", "The formation energy is relative to bcc K, fcc Rh, α-Np and orthorhombic S₈.", "A partly filled 5f shell has several states in r²SCAN, and a calculation can end in one that is up to 0.1 eV per atom above the lowest, with another gap and another ranking of the magnetic orders.", "The moments on neptunium are the spins alone, without the orbital moment, which opposes the spin and is usually as large or larger. The real moments on neptunium, and their order, may be quite different, or they may vanish.", "Neptunium has no stable isotope, so this crystal is radioactive.", "r²SCAN can choose the wrong magnetic order, or give one to a crystal that really has none."], "caution": "Some of these results are doubtful; see the notes after them.", "values": {"formation_energy_eV_per_atom": -1.25, "cohesive_energy_eV_per_atom": 4.4, "band_gap_eV": 0.98, "gap_is_direct": false, "least_direct_gap_eV": 1.01, "density_g_per_cm3": 4.65, "volume_Å3_per_atom": 23.15, "magnetic_order": "antiferromagnetic", "kind_of_order_is_decided_in_this_method": false, "net_moment_μB_per_formula_unit": 0.0, "dimensions_of_bonding": 3, "is_polar": false, "nearest_neighbours_Å": {"Rh–S": 2.41, "Np–S": 2.68, "K–S": 3.12}, "neighbours": {"K": "6 S (2 at 3.12, 2 at 3.19 and 2 at 3.23 Å)", "Rh": "6 S (4 at 2.41 and 2 at 2.43 Å) [RhS₆ octahedron, angles 83 to 97°]", "Np": "6 S at 2.68 Å [NpS₆ octahedron, angles 83 to 97°]", "S1": "2 Rh at 2.43 Å (97° apart), 1 Np at 2.68 Å and 2 K at 3.23 Å", "S2": "2 Rh at 2.41 Å (96° apart), 1 Np at 2.68 Å and 2 K at 3.12 and 3.19 Å"}, "shortest_distances_of_other_pairs_Å": {"K–K": 3.47, "Rh–Np": 3.58, "Rh–Rh": 3.59}}, "structure": {"cell": {"a": 6.164, "b": 10.93, "c": 7.802, "beta": 104.31}, "sites": [["K", "4g", 0, 0.1588, 0], ["Rh", "4h", 0, 0.3339, 0.5], ["Np", "2c", 0, 0, 0.5], ["S", "4i", 0.3126, 0, 0.3143], ["S", "8j", 0.2382, 0.184, 0.6822]], "relaxed_in": "r²SCAN", "before_relaxation": {"source": "a calculated one from the Alexandria database", "space_group": "C2/m", "cell": {"a": 6.151, "b": 10.839, "c": 7.874, "beta": 104.15}, "sites": [["K", "4g", 0, 0.1599, 0], ["Rh", "4h", 0, 0.3336, 0.5], ["Np", "2c", 0, 0, 0.5], ["S", "4i", 0.3086, 0, 0.3146], ["S", "8j", 0.2377, 0.1818, 0.6832]]}}, "notes_on_the_results": {"notes": ["Through its 6 S, Rh shares edges with 3 Rh and 3 Np. Through its 6 S, Np shares edges with 6 Rh. That count leaves out K.", "No energy above the hull was calculated in this method.", "The magnetic order is undecided, since the states that were compared may fill their orbitals differently.", "Its gap is called direct or indirect in the zone of the magnetic cell, which is twice as large as the crystal's primitive cell and folds its bands. r²SCAN puts the filled 5f levels of neptunium too high and the empty ones too low, so the real gap may be much wider than r²SCAN's.", "The gap can differ in other magnetic orders that lie close in energy.", "The f electrons can settle in several states here, and a plain start needn't reach the lowest. So after a first relaxation and search of the magnetic orders, the DFT code searched for it, on coarse settings and with no symmetry imposed. The r²SCAN structure and order were then found again, starting from that search's orbitals. A lower state may still exist, as in a larger cell. Each search of the orbitals was also tried with a negligible U, of 10⁻⁶ eV, which can change where it ends. The crystal isn't compared with competing phases, since their orbitals weren't searched in that way. The ground state wasn't run with spin–orbit coupling."]}, "run_times": {"relaxation_and_ground_state": ["The learned potential PET-OMat, first guess at the structure, which DFT may not use (11 atoms): 11 s on 4 vCPUs (Intel Xeon).", "r²SCAN single point, 25 runs: from 16 s (11 atoms, 40 k-points, light settings) to 6.2 min (22 atoms, 80 k-points, spin-polarised) on 4 vCPUs (Intel Xeon), summing to 50 min.", "r²SCAN single point, 7 runs (spin-polarised): from 22 s (22 atoms, 24 k-points, light settings) to 90 s (22 atoms, 80 k-points) on 16 vCPUs, summing to 6.0 min.", "r²SCAN relaxation, 2 runs (spin-polarised, 5 steps): 57 s (11 atoms, 40 k-points) and 5.2 min (22 atoms, 80 k-points) on 16 vCPUs (Intel Xeon).", "r²SCAN relaxation, 5 runs (spin-polarised): from 2.6 min (11 atoms, 40 k-points, 4 steps) to 7.8 min (22 atoms, 36 k-points, 4 steps) on 4 vCPUs (Intel Xeon), summing to 26 min.", "r²SCAN search for the lowest filling of the orbitals, 6 runs (spin-polarised, light settings): from 27 s (11 atoms, 12 k-points) to 1.7 min (22 atoms, 9 k-points) on 4 vCPUs (Intel Xeon), summing to 6.1 min.", "r²SCAN single point with band energies (22 atoms, 80 k-points, bands at 98 k-points, spin-polarised): 1.8 min on 16 vCPUs (Intel Xeon).", "r²SCAN single point with band energies, 2 runs (22 atoms, 80 k-points, spin-polarised): 6.0 min (bands at 22 k-points) and 11 min (bands at 59 k-points) on 4 vCPUs (Intel Xeon).", "Together these used 10 vCPU-hours."]}}